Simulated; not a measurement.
{"step": "H in the O vacancy → the vacancy + H on a nearby anion, in a cell of charge +1", "site": "a vacancy of O", "place": "7.3 Å into the bixbyite In₂O₃ from interface 1, bixbyite In₂O₃(001) under amorphous Al₂O₃", "stack": "amorphous Al₂O₃ on bixbyite In₂O₃(001)", "series": ["the reactions of one O vacancy (at O53, a vacancy of O) in a stack of amorphous Al₂O₃ on bixbyite In₂O₃(001), by the reagent", "the step H in the O vacancy → the vacancy + H on a nearby anion, in a cell of charge +1, at the O vacancy of bixbyite In₂O₃ in a stack of amorphous Al₂O₃ on bixbyite In₂O₃(001), by its depth at interface 1, bixbyite In₂O₃(001) under amorphous Al₂O₃"], "model": "The clean cell has 230 atoms and is 10.2 × 10.2 Å in the plane. It repeats 15 Å of bixbyite In₂O₃ and 12 Å of amorphous Al₂O₃, with no vacuum. The periodic stack has 15 Å of bixbyite In₂O₃(001), at its own lattice, and 12 Å of amorphous Al₂O₃, with two abrupt interfaces and no hydrogen. The glass was melted and quenched between the crystal's faces, with springs to keep the crystal whole, on the learned potential NEP89, and then annealed on the learned potential PET-MAD, while a restraint kept the layers from polarising along the normal. This one was chosen from 8 that r²SCAN relaxed, by their energies, gaps, built-in fields and odd coordinations. r²SCAN aged it by keeping whichever of 140 local disturbances lowered it, and relaxed its atoms and its period. It is one model of many possible local structures. The disorder of so small a cell leaves a built-in field of about 0.5 V/nm in the film, in HSE06, which shifts its levels with depth.", "method": "Plane-wave PAW DFT in our DFT code, with waves that fade out about a cutoff of 510 eV and end at 561, the one k-point (¼, ¼, ¼) and 0.01 eV of Gaussian smearing. A model of springs sketched routes for this step, with its possible partners and the sides from which they meet. A learned potential followed those, and proposed 4 routes. The meta-GGA r²SCAN took a single point at each one's top, and relaxed the ends of each, with all atoms free in a fixed lattice. It ran a climbing-image nudged elastic band of five inner images on 1 of them. The screened hybrid HSE06 then relaxed that route's ends and band again. The values in the double range-separated hybrid HISS are single points on HSE06's structures. A charge's periodic images are removed by this study's own solution of Komsa and Pasquarello's model for layered dielectrics. A band edge is the bulk's in the same functional, lined up by the potential in its layer. Every functional's start, top and end were solved with a search for lower electronic states. This is one step at one site of one model, and another mechanism can be lower. The energies have no vibrations, tunnelling or temperature.", "known_errors": "Against 10 measured activation energies of H₂'s reaction with dangling bonds and of the H's loss, with zero-point terms, HSE06 was 0.35 eV off on average (16% of their size). That missed our marks, but beat predicting no change between like cases. The others' mean misses were: HISS 0.36 eV (17%), r²SCAN 0.39 eV (18%). At the Si and Ge of a channel, its barriers counted from H₂ in the gas were on average 0.33 eV too low (21%), and its energies to free an H atom 0.48 eV too high (18%). Some of the measured barriers count from H₂ dissolved in the oxide, which could move that first error by 0.1 eV (6%) either way. Those are all in Si, SiGe, SiC or SiO₂, and no other material's, passivant's or step's energy was checked. In 162 cases drawn at random, a wider search from another seed found a top over 0.1 eV lower in r²SCAN for 11, by up to 1.05 eV (65% of its barrier). In 124 cases, VASP's r²SCAN barrier on the same structures differed by 0.01 eV on average (0.9%).", "conventions": "The reaction energy is the end's less the start's. Each is this route's own local minimum, with the reactants or the products side by side, and their lowest form can lie well under it. Atoms keep their numbers in the clean stack, but for added ones and the site's own H, which follow those, and z runs across the layers. Each near atom is given in one periodic image, so a bond may cross the cell's edge. An IAO charge is an atom's charge in our DFT code's intrinsic atomic orbitals. This thin cell's gap is wider than the bulk's, so it can hold a carrier on atoms that it would leave in a thick layer.", "bonds_in_HSE06": {"broken": ["In27–H231", "In34–O68"], "formed": ["O68–H231"]}, "barrier_eV": {"HSE06": 1.67, "HISS": 1.95, "r²SCAN": 1.64}, "reverse_barrier_eV": {"HSE06": 0.8, "HISS": 0.8, "r²SCAN": 0.7}, "reaction_energy_eV": {"HSE06": 0.87, "HISS": 1.15, "r²SCAN": 0.94}, "agreement_of_the_functionals": {"spread_of_the_barrier": "0.31 eV, or 19% of HSE06's barrier", "all_give_the_reaction_energy_one_sign": true}, "paths": {"HSE06": {"distance_along_it_angstrom": [0.0, 0.43, 0.9, 1.37, 1.67, 1.98, 2.24], "uncorrected_energy_eV": [0.0, 0.13, 0.73, 1.66, 1.1, 0.89, 0.86], "lengths_angstrom": {"In27–H231": [2.01, 1.99, 1.99, 2.02, 2.12, 2.31, 2.36], "In34–O68": [2.22, 2.18, 2.25, 2.55, 2.75, 2.75, 2.68], "O68–H231": [2.76, 2.5, 2.01, 1.39, 1.02, 0.98, 0.97]}}, "r²SCAN": {"distance_along_it_angstrom": [0.0, 0.43, 0.88, 1.37, 1.64, 1.96, 2.24], "uncorrected_energy_eV": [0.0, 0.13, 0.71, 1.63, 1.18, 0.95, 0.92], "lengths_angstrom": {"In27–H231": [2.02, 1.99, 1.99, 2.03, 2.12, 2.32, 2.38], "In34–O68": [2.23, 2.19, 2.27, 2.56, 2.76, 2.77, 2.69], "O68–H231": [2.77, 2.5, 2.02, 1.4, 1.05, 0.99, 0.98]}}}, "hydrogen's_vibrations_in_r²SCAN": {"moving_atoms_with_all_others_held": ["H231"], "harmonic_modes_per_cm": {"start": [584, 767, 1075], "top": ["1420i", 618, 1163], "end": [638, 839, 3364]}, "zero_point_energy_to_add_eV": {"barrier": {"H": -0.04, "D": -0.028}, "reverse_barrier": {"H": -0.19, "D": -0.134}, "reaction_energy": {"H": 0.15, "D": 0.106}}}, "rates": {"about": "Estimates as (kT/h) exp(−barrier/kT), with any zero-point term above, and with no entropy or tunnelling. They are for atoms that already lie as at that end, so the supply of a reactant isn't in them. A barrier under 0.15 eV has none, nor has a path with no top between its ends, or an end that is held or that lies over a dip. The isotope ratio is from the harmonic partition functions of the modes above. An error of 0.1 eV is a factor of 18 at 125 °C, and of 6 at 400 °C.", "forward at 125 °C": {"log10_per_second": {"HSE06": -7.7, "HISS": -11.3, "r²SCAN": -7.3}, "spread_in_decades": 4.0, "rate_over_that_with_D_for_every_moving_H": 1.6}, "forward at 400 °C": {"log10_per_second": {"HSE06": 0.9, "HISS": -1.2, "r²SCAN": 1.2}, "spread_in_decades": 2.4, "rate_over_that_with_D_for_every_moving_H": 1.5}, "reverse at 125 °C": {"log10_per_second": {"HSE06": 5.2, "HISS": 5.2, "r²SCAN": 6.5}, "spread_in_decades": 1.3, "rate_over_that_with_D_for_every_moving_H": 5.2}, "reverse at 400 °C": {"log10_per_second": {"HSE06": 8.6, "HISS": 8.6, "r²SCAN": 9.3}, "spread_in_decades": 0.7, "rate_over_that_with_D_for_every_moving_H": 2.7}}, "electrons_in_HSE06": {"gap of bixbyite In₂O₃, eV": 2.6, "start": {"iao_charges": {"H231": -0.23, "In27": 1.14, "In22": 1.18, "In26": 1.21, "In19": 1.2, "O68": -0.81}}, "top": {"iao_charges": {"H231": 0.11, "In27": 1.07, "In22": 1.08, "In26": 1.14, "In19": 1.18, "O68": -0.8}, "localised orbitals over the valence edge of bixbyite In₂O₃": [{"eV": 1.58, "spin": "both", "filling": 1.0, "largest_shares": {"H231": 0.25, "O68": 0.18, "In27": 0.05, "In22": 0.05}}]}, "end": {"iao_charges": {"H231": 0.35, "In27": 0.96, "In22": 1.07, "In26": 1.1, "In19": 1.13, "O68": -0.74}, "localised orbitals over the valence edge of bixbyite In₂O₃": [{"eV": 2.03, "spin": "both", "filling": 1.0, "largest_shares": {"In27": 0.13, "H231": 0.1, "In22": 0.07, "In26": 0.06}}, {"eV": 5.51, "spin": "both", "filling": 0.0, "largest_shares": {"In22": 0.1, "In27": 0.05, "H231": 0.03, "O52": 0.03}}]}}, "ends_in_HSE06": {"start": [{"atom": "H231", "bonds_angstrom": {"In27": 2.01}}, {"atom": "In27", "bonds_angstrom": {"H231": 2.01, "O68": 2.14, "O71": 2.169, "O84": 2.181, "O50": 2.211, "O57": 2.217}}, {"atom": "In22", "bonds_angstrom": {"O77": 2.128, "O75": 2.139, "O63": 2.163, "O58": 2.164, "O52": 2.167}}, {"atom": "In26", "bonds_angstrom": {"O70": 2.098, "O69": 2.103, "O54": 2.143, "O60": 2.172, "O58": 2.181}}, {"atom": "In19", "bonds_angstrom": {"O61": 2.084, "O60": 2.111, "O75": 2.137, "O50": 2.143, "O78": 2.205}}, {"atom": "O68", "bonds_angstrom": {"In27": 2.14, "In37": 2.182, "In34": 2.216, "In32": 2.23}, "bond_angles_degrees": [97.2, 99.2, 100.4, 100.6, 124.5, 127.5]}], "end": [{"atom": "H231", "bonds_angstrom": {"O68": 0.973}}, {"atom": "In27", "bonds_angstrom": {"O50": 2.166, "O71": 2.187, "O57": 2.204, "O84": 2.205, "O68": 2.242}}, {"atom": "In22", "bonds_angstrom": {"O77": 2.136, "O75": 2.151, "O63": 2.171, "O58": 2.186, "O52": 2.206}}, {"atom": "In26", "bonds_angstrom": {"O70": 2.128, "O69": 2.147, "O54": 2.166, "O60": 2.185, "O58": 2.199}}, {"atom": "In19", "bonds_angstrom": {"O61": 2.092, "O60": 2.122, "O75": 2.147, "O50": 2.17, "O78": 2.22}}, {"atom": "O68", "bonds_angstrom": {"H231": 0.973, "In27": 2.242, "In37": 2.288, "In32": 2.31}, "bond_angles_degrees": [84.9, 89.7, 95.7, 100.5, 128.2, 131.2]}]}, "near_atoms_in_HSE06_angstrom": {"start": {"H231": [0.4, 0.66, -0.88], "O68": [0.35, -1.04, 1.29], "In27": [1.92, -0.11, 0.17], "In22": [-1.0, -0.13, -2.44], "In26": [-1.08, 2.56, -0.12], "O52": [-1.93, -1.51, -1.04], "O69": [-1.95, 1.34, 1.36], "In32": [-0.98, -2.64, 0.49], "In37": [-0.98, -0.11, 2.75], "O58": [-2.29, 1.27, -1.4], "In30": [-3.15, -0.09, 0.16], "O81": [-2.4, -1.43, 1.73], "O57": [2.69, -1.43, -1.44], "O84": [2.71, 1.27, 1.67], "O50": [3.04, 1.34, -1.07], "O63": [0.45, -1.47, -3.32], "O71": [3.13, -1.5, 1.32], "In19": [1.62, 2.16, -2.45], "O86": [0.47, 1.25, 3.54], "O60": [0.41, 3.52, -1.37], "O75": [0.04, 1.32, -3.61], "In34": [1.53, -2.25, 2.72], "O83": [0.43, -3.78, 1.7], "O97": [-0.03, -1.48, 4.21]}, "top, those over 0.1 Å from the start": {"H231": [0.0, 0.0, 0.0], "O68": [0.2, -0.88, 1.07], "In27": [2.02, -0.08, 0.13]}, "end, those over 0.1 Å from the start": {"H231": [-0.35, -0.23, 0.46], "O68": [0.14, -0.85, 1.04], "In27": [1.97, -0.02, 0.05], "In32": [-1.08, -2.72, 0.45], "In37": [-1.07, -0.11, 2.84], "O50": [3.15, 1.38, -1.11], "O71": [2.99, -1.49, 1.31], "O83": [0.4, -3.66, 1.7]}}, "run_times": ["r²SCAN relaxation in our DFT code (230 atoms): 73 s on 16 vCPUs (AMD EPYC).", "r²SCAN single point with a search for lower states in our DFT code, 4 runs (230 atoms): 100 to 116 s each on 16 vCPUs (AMD EPYC).", "sketches of the reaction's routes from a model of springs: 6 s on 2 vCPUs (AMD EPYC).", "searches for saddles and their ends with a learned potential, and not DFT (230 atoms): 11 s on one shared H100.", "r²SCAN single point in our DFT code, 4 runs (230 atoms): 30 to 49 s each on 16 vCPUs (AMD EPYC, Intel Xeon).", "r²SCAN relaxation of a reaction's end in our DFT code, 8 runs (230 atoms): 54 to 114 s each on 16 vCPUs (AMD EPYC, Intel Xeon).", "r²SCAN elastic band in our DFT code (230 atoms): 565 s on 16 vCPUs (AMD EPYC).", "HSE06 relaxation in our DFT code (230 atoms): 186 s on 16 vCPUs (AMD EPYC).", "HSE06 single point with a search for lower states in our DFT code (230 atoms): 371 s on 32 vCPUs (AMD EPYC).", "HSE06 relaxation of a reaction's end in our DFT code, 2 runs (230 atoms): 10 to 17 s each on one H200.", "HSE06 elastic band in our DFT code (230 atoms): 57 s on one H200.", "HSE06 single point with a search for lower states in our DFT code, 3 runs (230 atoms): 29 to 34 s each on one H200.", "HISS single point with a search for lower states in our DFT code, 3 runs (230 atoms): 47 to 54 s each on one H200.", "HISS single point with a search for lower states in our DFT code (230 atoms): 462 s on 32 vCPUs (AMD EPYC).", "r²SCAN displacements of hydrogen in our DFT code, 3 runs (230 atoms): 100 to 214 s each on 16 vCPUs (AMD EPYC, Intel Xeon)."]}